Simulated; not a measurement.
{"formula": "Au12In3Al", "space_group": "P4/mmm", "property": "Bader charges", "method": {"name": "r²SCAN, with Bader's analysis of the density", "program": "our DFT code", "known_error": "In our tests on over 100 crystals, our DFT code's and VASP's mean charges of an element differed by 0.01 e in the median, and by about 0.3 e at most, in perchlorates, where our DFT code's match a calculation with all the electrons."}, "notes": ["Sites are numbered by element in the order of the structure's list, and are given only where an element's atoms differ by 0.05 e or more.", "A Bader charge is not an oxidation state: in a salt it's usually smaller, and in an alloy it also counts how the atoms share the space.", "Our own script averages the atoms' charges, and gives any maximum of the density on a bond between two like atoms of a non-metal or metalloid to those atoms.", "Electrons between the atoms, as in an electride, count as an atom's unless the density has a maximum there.", "The values leave out spin–orbit coupling."], "structure": {"cell": {"a": 4.165, "c": 16.607}, "sites": [["Au", "1a", 0, 0, 0], ["Au", "1b", 0, 0, 0.5], ["Au", "2g", 0, 0, 0.2556], ["Au", "4i", 0, 0.5, 0.1275], ["Au", "4i", 0, 0.5, 0.3837], ["In", "1c", 0.5, 0.5, 0], ["In", "2h", 0.5, 0.5, 0.2544], ["Al", "1d", 0.5, 0.5, 0.5]], "relaxed_in": "r²SCAN", "starting_structure": "a calculated one from the Alexandria database"}, "values": {"mean_charges_e": {"Au": -0.37, "In": 0.9, "Al": 1.69}, "charges_of_unlike_sites_e": {"Au1": -0.32, "Au2": -0.38, "Au3": -0.33, "Au4": -0.3, "Au5": -0.46}, "mean_basin_volumes_Å3": {"Au": 19.4, "In": 15.5, "Al": 8.2}}, "ground_state": {"method": "r²SCAN", "program": "our DFT code", "energy_above_hull_meV_per_atom": 44, "magnetic_order": "none"}, "run_times": {"this_property": ["Our DFT code, r²SCAN single point with Bader charges (16 atoms, 726 k-points): 37 s on 16 vCPUs (Intel Xeon)."]}}